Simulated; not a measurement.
{"formula": "Gd", "space_group": "P6_3/mmc", "property": "a first look at the mean thermal expansion and, from orthorhombic up, each axis's", "method": {"name": "quasi-harmonic phonons in a learned potential, starting from the crystal as relaxed in r²SCAN", "program": "the learned potential PET-OMat", "settings": {"potential": "PET-OMat"}, "run_in": "PET-OMat", "by_quantity": ["bulk modulus: PET-OMat, Reuss's bound at 300 K, on a structure that the potential relaxed and DFT didn't", "Grüneisen parameter: PET-OMat, quasi-harmonic to first order, on a structure that the potential relaxed and DFT didn't, at 300 K", "heat capacity: PET-OMat, quasi-harmonic to first order, at constant pressure, on a structure that the potential relaxed and DFT didn't, at 300 K", "linear thermal expansion: PET-OMat, quasi-harmonic to first order, on a structure that the potential relaxed and DFT didn't, at 300 K; a mean over directions"], "in_general": "The potential, not DFT, relaxes the crystal, whose phonons are calculated with it pulled and pushed. Grüneisen's relation gives the expansion, at the volume of 0 K. A potential's phonons can change erratically with strain. Which axis expands most is often wrong. The potential gives the forces and stresses. Our own scripts relax the crystal and take its compliance and force constants by finite differences, phonopy interpolates those, and the scripts sum over the modes.", "caveats": ["This first-order formula was chosen here over the full quasi-harmonic one because it matched measured expansions better, and this crystal may have been among those compared."]}, "values": {"mean_linear_thermal_expansion_at_300_K_by_a_learned_potential_in_10⁻⁶/K": 13.7, "mean_linear_thermal_expansion_from_300_to_1000_K_by_a_learned_potential_in_10⁻⁶/K": null, "mean_Grüneisen_parameter_at_300_K_by_a_learned_potential": 0.97, "thermal_pressure_coefficient_at_300_K_by_a_learned_potential_in_MPa/K": 1.21, "Reuss_bulk_modulus_at_300_K_by_a_learned_potential_in_GPa": "28.5 (and 29.7 at 0 K without vibrations)", "heat_capacity_at_constant_pressure_at_300_K_by_a_learned_potential_in_J/(K·mol_of_atoms)": 25.0, "thermal_expansion_along_a_at_300_K_by_a_learned_potential_in_10⁻⁶/K": 8.2, "thermal_expansion_along_b_at_300_K_by_a_learned_potential_in_10⁻⁶/K": 8.2, "thermal_expansion_along_c_at_300_K_by_a_learned_potential_in_10⁻⁶/K": 24.7}, "structure": {"cell": {"a": 3.639, "c": 5.908}, "sites": [["Gd", "2c", "1/3", "2/3", 0.25]], "relaxed_in": "r²SCAN", "starting_structure": "a measured one from the Crystallography Open Database"}, "notes_on_the_results": {"notes": ["Thermal expansion, quasi-harmonic to first order, in the learned potential PET-OMat, which learned PBE. The potential itself relaxed the crystal, to 32.69 Å³ per atom, and every value here is for that structure, which DFT didn't relax. The phonons are on a dense mesh, with the crystal pulled and pushed a little. The axes are those of its cell in P6_3/mmc, with a = 3.62 and c = 5.76 Å. The values along them are very unsure: the length of our pulls alone can part two equivalent directions by 10 × 10⁻⁶/K, as it did when hcp Zr was treated as orthorhombic. It leaves out electrons, spins, defects, melting and other changes of phase, and any anharmonicity beyond the modes' shift with strain. PET-OMat takes no spins as input, and learned mostly from parallel ones.", "At 300 K the mean linear coefficient is 13.7 × 10⁻⁶/K: 8.2 across c and 24.7 along c. The mean coefficient is 12.5 at 100 K, 13.5 at 200 K, 13.8 at 400 K, 13.8 at 500 K and 13.8 at 700 K. By 1000 K its length along an axis has changed by over 1.7%, beyond which this first-order theory isn't trusted. At face value, and if the crystal stays solid, it gives an average of 13.8 from 300 to 1000 K, which isn't counted as a result. The modes and the stiffness are kept as at 0 K, so a real crystal's coefficient usually rises further when hot.", "At 300 K the coefficient is the mean Grüneisen parameter, 0.97, times the heat capacity, 1.25 J/(K cm³), over three times the bulk modulus, 29.5 GPa by Reuss's bound, all at the volume that zero-point motion gives at 0 K. The first two multiply to the thermal pressure coefficient, by which the pressure rises at fixed volume: 1.21 MPa/K.", "The lowest third of the modes, at 52 cm⁻¹ on average, have a Grüneisen parameter of 0.70, and add 3.3 × 10⁻⁶/K to the mean coefficient. For the middle third (74 cm⁻¹) those are 0.92 and 4.4, and for the highest (90 cm⁻¹) 1.29 and 6.0.", "If the cell were held, the thermal pressure would grow by 0.95 across c and 1.77 along c, in MPa/K. The compliances that turn that into strain, at the volume of 0 K, are S₁₁ + S₁₂ = 15.0, S₁₃ = −3.40 and S₃₃ = 17.6 per TPa.", "Zero-point motion changes the static crystal's volume by +0.23%, and warming to 300 K by a further +1.04%. That takes the bulk modulus from the static crystal's 29.7 GPa to 28.5. The heat capacity at 300 K is 24.7 J/(K·mol of atoms) at constant volume, and 25.0 at constant pressure."], "on_the_method": {"caveats": ["The phonons are on a dense mesh, with the crystal pulled and pushed a little. The axes are those of its cell in P6_3/mmc, with a = 3.62 and c = 5.76 Å. The values along them are very unsure: the length of our pulls alone can part two equivalent directions by 10 × 10⁻⁶/K, as it did when hcp Zr was treated as orthorhombic. It leaves out electrons, spins, defects, melting and other changes of phase, and any anharmonicity beyond the modes' shift with strain."]}}, "run_times": {"this_calculation": ["The learned potential PET-OMat, relaxation (2 atoms): 9 s on 4 vCPUs (AMD EPYC).", "The learned potential PET-OMat, relaxation, and quasi-harmonic phonons in supercells (2-atom unit cell): 18 s on 4 vCPUs (AMD EPYC).", "Together these used 1.8 vCPU-minutes."]}}